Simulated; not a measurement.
{"formula": "U(P2S6)2", "space_group": "I4_1/a", "property": "band gap", "method": {"name": "HSE06, without phonons or spin–orbit coupling", "program": "dft", "known_error": "We have no test on such magnets, and in our tests on four magnetic dioxides of actinides HSE06 missed the measured gap by 0.3 eV on average."}, "notes": ["Spin–orbit coupling, which is left out, splits a partly filled f shell, and may change this gap markedly.", "Coordinates of k are in the reciprocal axes of the conventional cell.", "The remaining notes are on the crystal's structure and ground state.", "A partly filled 5f shell has several states in r²SCAN, and a calculation can end in one that is up to 0.1 eV per atom above the lowest, with another gap and another ranking of the magnetic orders.", "The ground state's moments on uranium are the spins alone, without the orbital moments that spin–orbit coupling brings. The real moments on uranium, and their order, may be quite different, or they may vanish.", "r²SCAN puts the filled 5f levels of uranium too high and the empty ones too low, so the real gap may be much wider than r²SCAN's.", "r²SCAN+rVV10 can choose the wrong magnetic order, or give one to a crystal that really has none."], "caution": "The crystal's structure or ground state is in some doubt; see the notes after the results.", "values": {"band_gap_eV": 2.63, "gap_type": "direct", "valence_top_at": "zone-boundary point k = (0.5, 0.5, 0)", "conduction_bottom_at": "zone-boundary point k = (0.5, 0.5, 0)", "least_direct_gap_eV": 2.63, "band_gap_with_spin_orbit_eV": null}, "structure": {"origin_choice": 2, "cell": {"a": 12.915, "c": 9.859}, "sites": [["U", "4a", 0, 0.25, 0.125], ["P", "16f", 0.0054, 0.0661, 0.3805], ["S", "16f", 0.0654, 0.4175, 0.5741], ["S", "16f", 0.082, 0.3687, 0.9029], ["S", "16f", 0.0955, 0.4305, 0.2272]], "relaxed_in": "r²SCAN+rVV10", "starting_structure": "a calculated one from the Materials Project"}, "ground_state": {"method": "r²SCAN+rVV10", "program": "dft", "energy_above_hull_meV_per_atom": 0, "band_gap_eV": 0.83, "band_gap_with_spin_orbit_eV": 0.64, "magnetic_order": "ferromagnetic", "kind_of_order_is_decided_in_this_method": false}, "notes_on_the_results": {"notes": ["Both edges belong to the majority spin.", "HSE06 with spin–orbit coupling isn't set up here for magnets. The change that the coupling makes in r²SCAN+rVV10 would leave a gap of 2.45 eV, but what it does to this partly filled shell there needn't hold in HSE06.", "The remaining notes are on the crystal's structure and ground state.", "The magnetic order is undecided, since the lowest states are too close to rank with confidence.", "A distortion to a lower symmetry strains the crystal by up to 0.3% and shifts atoms by up to 0.02 Å, which is averaged out in the structure that is given."]}, "run_times": {"this_property": ["HSE06 single point with band energies, 2 runs (34 atoms, 16 k-points, bands at 5 k-points, spin-polarised): 13 to 19 min each on 32 vCPUs (AMD EPYC).", "PBEsol+U single point, 2 runs (34 atoms, 9 k-points, spin-polarised): 38 to 89 s each on 4 vCPUs (AMD EPYC).", "PBEsol+U search for the lowest filling of the orbitals (34 atoms, 9 k-points, spin-polarised, light settings): 5.6 min on 4 vCPUs (AMD EPYC).", "Together these used 18 vCPU-hours."]}}